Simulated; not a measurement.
{"formula": "CsAsH", "space_group": "C2/m", "property": "band gap", "method": {"name": "HSE06, without phonons or spin–orbit coupling, but for the values that name the coupling", "program": "dft", "known_error": "In our tests on 150 semiconductors to which it gave 1 to 4 eV, HSE06 missed the measured gap by 0.3 eV on average, and was up to about 1 eV too narrow in ionic ones."}, "notes": ["Coordinates of k are in the reciprocal axes of the conventional cell."], "values": {"band_gap_eV": 1.3, "gap_type": "direct", "valence_top_at": "zone-boundary point k = (1, 0, 0)", "conduction_bottom_at": "zone-boundary point k = (1, 0, 0)", "least_direct_gap_eV": 1.3, "band_gap_with_spin_orbit_eV": 1.31}, "structure": {"cell": {"a": 11.825, "b": 5.692, "c": 4.951, "beta": 94.43}, "sites": [["Cs", "4i", 0.1334, 0, 0.3062], ["As", "4i", 0.4241, 0, 0.1595], ["H", "4i", 0.331, 0, 0.923]], "relaxed_in": "r²SCAN+rVV10", "starting_structure": "a calculated one from the Alexandria database"}, "ground_state": {"method": "r²SCAN+rVV10", "program": "dft", "energy_above_hull_meV_per_atom": 7, "band_gap_eV": 0.82, "magnetic_order": "none"}, "notes_on_the_results": {"notes": ["The gap with spin–orbit coupling is HSE06's, plus the 0.01 eV that the coupling adds to the gap in r²SCAN on this structure."]}, "run_times": {"this_property": ["HSE06 single point with band energies (6 atoms, 90 k-points, bands at 2 k-points): 5 s on 16 vCPUs (AMD EPYC).", "r²SCAN single point, 2 runs (6 atoms): 3 s (60 k-points) and 5 s (240 k-points) on 4 vCPUs (AMD EPYC).", "r²SCAN single point with band energies (6 atoms, 144 k-points, bands at 229 k-points): 5 s on 16 vCPUs (AMD EPYC).", "r²SCAN single point with band energies (6 atoms, 144 k-points, bands at 5 k-points): 6 s on 4 vCPUs (AMD EPYC).", "r²SCAN+SOC single point with band energies (6 atoms, 90 k-points, with a search for the band edges over many further k-points): 14 s on 16 vCPUs (Intel Xeon).", "Together these used 7.3 vCPU-minutes.", "Of these, the runs added for a study of the band edges with spin–orbit coupling (methods run: r²SCAN, r²SCAN+SOC) used 6.0 vCPU-minutes.", "A calculation may also rest on runs that weren't added for it."]}}